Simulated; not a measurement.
{"formula": "KEuPdO3", "space_group": "C2/m", "property": "Bader charges", "method": {"name": "r²SCAN, with Bader's analysis of the density", "program": "our DFT code", "known_error": "In our tests on over 100 crystals, our DFT code's and VASP's mean charges of an element differed by 0.01 e in the median, and by about 0.3 e at most, in perchlorates, where our DFT code's match a calculation with all the electrons."}, "notes": ["Sites are numbered by element in the order of the structure's list, and are given only where an element's atoms differ by 0.05 e or more.", "A Bader charge is not an oxidation state: in a salt it's usually smaller, and in an alloy it also counts how the atoms share the space.", "Our own script averages the atoms' charges, and gives any maximum of the density on a bond between two like atoms of a non-metal or metalloid to those atoms.", "The remaining notes are on the crystal's structure and ground state.", "r²SCAN puts Eu's filled 4f levels too high, which narrows the gap of a compound of divalent Eu or closes it, and its volume can be 5% too small. It also binds trivalent Eu too weakly, by about 0.6 eV for each Eu atom beyond its usual error, in our test against measurement.", "Beside the open 4f shell of trivalent Ce, Eu or Yb, the gap in r²SCAN usually opens at the 4f levels, and was 4 to 8 times too narrow in our tests on five oxides.", "r²SCAN can choose the wrong magnetic order, or give one to a crystal that really has none."], "caution": "The crystal's structure or ground state is in some doubt; see the notes after the results.", "structure": {"cell": {"a": 13.132, "b": 3.923, "c": 7.329, "beta": 104.64}, "sites": [["K", "4i", 0.1433, 0, 0.0639], ["Eu", "4i", 0.1509, 0, 0.577], ["Pd", "4i", 0.494, 0, 0.7229], ["O", "4i", 0.0057, 0, 0.3073], ["O", "4i", 0.3323, 0, 0.6321], ["O", "4i", 0.3477, 0, 0.2223]], "relaxed_in": "r²SCAN", "starting_structure": "a measured one from the Crystallography Open Database"}, "values": {"mean_charges_e": {"K": 0.82, "Eu": 1.99, "Pd": 0.79, "O": -1.2}, "charges_of_unlike_sites_e": {"O1": -1.14, "O2": -1.26, "O3": -1.21}, "mean_basin_volumes_Å3": {"K": 18.6, "Eu": 15.4, "Pd": 16.9, "O": 13.5}}, "ground_state": {"method": "r²SCAN", "program": "our DFT code", "energy_above_hull_meV_per_atom": 0, "magnetic_order": "ferromagnetic", "kind_of_order_is_decided_in_this_method": false}, "notes_on_the_results": {"notes": ["The remaining notes are on the crystal's structure and ground state.", "Its Eu has a moment of about 6 μB, which marks it as trivalent, or nearly so. The real trivalent ion has no moment in its ground state, since its orbital moment, which is left out here, cancels its spin. r²SCAN also puts its one empty majority-spin 4f level at or just above the Fermi level, which closes any real gap or makes it far too narrow.", "The magnetic order is undecided, since the lowest states are too close to rank with confidence."]}, "run_times": {"this_property": ["Our DFT code, r²SCAN single point with Bader charges (12 atoms, 240 k-points, spin-polarised): 76 s on 16 vCPUs (Intel Xeon)."]}}